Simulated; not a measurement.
{"formula": "MoSi", "space_group": "P4/nmm", "property": "surface energy and work function", "of": {"face": "(1 0 0)", "termination": "half a plane of MoSi, with MoSi at 1.59 Å beneath it as cut"}, "method": {"name": "r²SCAN on a slab", "program": "dft", "known_error": "In our r²SCAN tests, work functions were 0.2 eV too low on average and up to 0.7 (37 faces of 16 crystals), and five elements' mean surface energies within 21% of measurement; compounds' are untested."}, "notes": ["The surface stress is rough: in our test on one face of a metal, it went from 0.8 to 1.9 N/m with the mesh and the thickness.", "The cut leaves half of one plane on each side, and a face that ends in a whole plane can have very different values.", "The cut breaks 28.6 Mo–Si (2.57 to 2.88 Å), 22.9 Mo–Mo (2.78 to 3.18 Å) and 11.4 Si–Si (2.64 Å) bonds per nm², for the two new faces together.", "The slab is bare and stoichiometric. A learned potential (PET-OMat) chose its cut and starting positions, from which r²SCAN relaxed it. A reconstruction may have been missed, and no other thickness was tried."], "values": {"surface_energy_J_per_m2": 2.97, "work_function_eV": 4.32, "tensile_surface_stress_averaged_over_directions_N_per_m": 2.6, "outer_atoms_move_out_from_slab_middle_A": {"Mo": -0.2, "Si": -0.15}}, "structure": {"origin_choice": 2, "cell": {"a": 3.181, "c": 5.503}, "sites": [["Mo", "2c", 0.25, 0.25, 0.1478], ["Si", "2c", 0.25, 0.25, 0.6251]], "relaxed_in": "r²SCAN", "starting_structure": "a calculated one from the Alexandria database", "slab": {"atoms": 40, "thickness_A": 15.9, "surface_cell": {"a": 3.18, "b": 11.01, "gamma": 90.0}}}, "ground_state": {"method": "r²SCAN", "program": "dft", "energy_above_hull_meV_per_atom": 57, "magnetic_order": "none"}, "notes_on_the_results": {"notes": ["Another cut of this face gives 2.9 J/m²."]}, "run_times": {"this_property": ["The learned potential PET-OMat, first guess at the structure, which DFT may not use (4 atoms): 10 s on 4 vCPUs (AMD EPYC).", "The learned potential PET-OMat, screening and relaxations of candidate slabs, 3 runs (at most 112 atoms): from 21 s (1 face) to 1.7 min (14 faces) on 16 vCPUs (AMD EPYC), summing to 2.4 min.", "r²SCAN relaxation in a fixed cell (12 atoms, 144 k-points, cell with vacuum, 6 steps): 16 s on 4 vCPUs (AMD EPYC 9R45).", "r²SCAN relaxation in a fixed cell, 3 runs (cell with vacuum): from 19 s (20 atoms, 84 k-points, 7 steps) to 39 s (40 atoms, 48 k-points, 6 steps) on 16 vCPUs (AMD EPYC), summing to 83 s.", "r²SCAN single point, 5 runs: from 11 s (4 atoms, 3,468 k-points) to 27 s (8 atoms, 1,785 k-points) on 4 vCPUs, summing to 91 s.", "r²SCAN single point, 3 runs (cell with vacuum): from 19 s (20 atoms, 170 k-points) to 39 s (40 atoms, 85 k-points) on 16 vCPUs (AMD EPYC), summing to 82 s.", "Together these used 91 vCPU-minutes.", "These runs were for 4 cuts of its faces together."]}}